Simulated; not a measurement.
{"formula": "Tl2ThCl6", "space_group": "P2_1/c", "property": "relaxed structure and formation energy", "method": {"name": "r²SCAN+rVV10", "program": "our DFT code"}, "notes": ["The values with spin–orbit coupling rest on a further run, with no atom moved. All the others leave it out. In our tests on ThN and ThTe, the coupling raised the formation energy by 0.01 eV per atom in our DFT code, but by 0.06 and 0.03 in VASP.", "The hull is built from a list of measured and predicted phases of these elements, in the same method. Most of those were relaxed by a learned potential and then loosely by DFT, which in a few left the potential's cell as it was.", "In our tests the cohesive energies of Th to Cm missed by up to 1 eV per atom.", "Without spin–orbit coupling, which lowers free atoms of Tl, Pb, Bi and Po, the cohesive energy is too high.", "A label such as Cl1 counts that element's sites, in the structure's order.", "The formation energy is relative to hcp Tl, fcc Th and Cl₂ molecules.", "Thorium has no stable isotope, so this crystal is radioactive.", "Without spin–orbit coupling, the gap in r²SCAN+rVV10 of a halide of Tl or Pb is typically about 10% too narrow.", "With spin–orbit coupling a gap in r²SCAN+rVV10 is usually too narrow, so it needn't be nearer the real one than the gap without."], "caution": "Some of these results are doubtful; see the notes after them.", "structure": {"cell": {"a": 7.109, "b": 7.843, "c": 12.179, "beta": 123.72}, "sites": [["Tl", "4e", 0.2751, 0.0802, 0.7476], ["Th", "2a", 0, 0, 0], ["Cl", "4e", 0.1657, 0.0204, 0.2581], ["Cl", "4e", 0.2287, 0.7079, 0.0436], ["Cl", "4e", 0.3554, 0.1823, 0.0419]], "relaxed_in": "r²SCAN+rVV10", "before_relaxation": {"source": "a calculated one from the Alexandria database", "space_group": "P2_1/c", "cell": {"a": 7.683, "b": 8.147, "c": 12.69, "beta": 120.07}, "sites": [["Tl", "4e", 0.3164, 0.0821, 0.7737], ["Th", "2a", 0, 0, 0], ["Cl", "4e", 0.0679, 0.0758, 0.2241], ["Cl", "4e", 0.2408, 0.7352, 0.0896], ["Cl", "4e", 0.3286, 0.176, 0.044]]}}, "values": {"formation_energy_eV_per_atom": -1.966, "energy_above_hull_meV_per_atom": 60, "cohesive_energy_eV_per_atom": 4.07, "band_gap_eV": 4.45, "gap_is_direct": false, "least_direct_gap_eV": 4.49, "density_g_per_cm3": 5.02, "volume_Å3_per_atom": 31.38, "magnetic_order": "none", "formation_energy_with_spin_orbit_eV_per_atom": -1.924, "band_gap_with_spin_orbit_eV": 4.25, "least_direct_gap_with_spin_orbit_eV": 4.32, "dimensions_of_bonding": 3, "is_polar": false, "nearest_neighbours_Å": {"Th–Cl": 2.68, "Tl–Cl": 3.19}, "neighbours": {"Tl": "8 Cl at 3.19 to 3.51 Å [1 more Cl at 4.09 Å]", "Th": "6 Cl (2 at 2.68 and 4 at 2.69 Å) [ThCl₆ octahedron]", "Cl1": "1 Th at 2.68 Å and 2 Tl at 3.19 and 3.25 Å", "Cl2": "1 Th at 2.69 Å and 3 Tl (1 at 3.24, 1 at 3.42 and 1 at 3.51 Å)", "Cl3": "1 Th at 2.69 Å and 3 Tl (1 at 3.20, 1 at 3.40 and 1 at 3.41 Å)"}, "lowest_mixture_of_other_formulas": [{"formula": "Tl3ThCl7", "space_group": "Cm", "share_of_atoms": 0.815, "formation_energy_eV_per_atom": -1.841, "structure_is_from": "Alexandria"}, {"formula": "ThCl4", "space_group": "I4_1/a", "share_of_atoms": 0.185, "formation_energy_eV_per_atom": -2.589, "structure_is_from": "the Materials Project"}], "energy_above_that_mixture_meV_per_atom": 14}, "notes_on_the_results": {"notes": ["DFT reaches this structure both by itself and after a learned potential has taken the relaxation's first steps. No distortion of lower symmetry was looked for, except any that an order of spins or orbitals brings, so the crystal may be unstable against one.", "The crystal's relaxation moved far from the starting structure.", "Through its 8 Cl, Tl shares a face with 1 Th, edges with 4 Tl and 2 Th, and corners with 6 Tl and 1 Th. Through its 6 Cl, Th shares faces with 2 Tl, edges with 4 Tl, and corners with 2 Tl.", "The crystal lies 60 meV per atom above another structure of this formula, one built by analogy with a form of In₂ThBr₆, in space group C2/c. That structure has a formation energy of −2.025 eV per atom and 27.4 Å³ per atom, and is listed with 18 atoms in its primitive cell. On its own mesh of k-points, that structure's gap is 4.0 eV in r²SCAN+rVV10.", "No moments survive from a start with parallel spins.", "The band gap is indirect, from Γ to the zone-boundary point k = (0.5, 0, 0). The least direct gap lies at Γ. Here k is in the reciprocal axes of the conventional cell."], "on_the_method": {"known_error": "On compounds with a large volume per atom in our tests, it missed measured formation enthalpies by 0.06 eV per atom and volumes by 1.7% on average. Its competing phases and elements may have used any of our builds. Put on one zero, their energies agreed within 0.13 meV per atom in nine of ten, but about one magnetic run in fifty ended in another state."}}, "run_times": {"relaxation_and_ground_state": ["The learned potential PET-MAD, first guess at the structure, which DFT may not use (18 atoms): 11 s on 4 vCPUs (Intel Xeon).", "Our DFT code, r²SCAN+rVV10 single point, 3 runs (18 atoms): from 13 s (12 k-points) to 34 s (18 k-points, spin-polarised) on 4 vCPUs (Intel Xeon 6975P-C), summing to 81 s.", "Our DFT code, r²SCAN+rVV10 relaxation, 5 runs (18 atoms): from 26 s (24 k-points, 2 steps) to 53 s (16 k-points, 10 steps) on 4 vCPUs (Intel Xeon), summing to 3.4 min.", "Our DFT code, r²SCAN+rVV10 single point with band energies, 3 runs (18 atoms, 24 k-points): from 23 s (bands at 15 k-points) to 72 s (bands at 36 k-points) on 4 vCPUs (Intel Xeon), summing to 2.2 min.", "Our DFT code, r²SCAN+rVV10+SOC single point with band energies (18 atoms, 12 k-points, bands at 13 k-points): 59 s on 4 vCPUs (Intel Xeon 6975P-C).", "Our DFT code, r²SCAN+rVV10+SOC single point with band energies (18 atoms, 12 k-points, with a search for the band edges over many further k-points): 17 s on 16 vCPUs (AMD EPYC).", "Together these used 37 vCPU-minutes."]}}